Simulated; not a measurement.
{"property": "core-level binding energies and their shifts (XPS)", "molecule": "Si5H12", "molecule_name": "neopentasilane", "structure_from": "One conformer of a single free molecule, which r²SCAN+rVV10 in our DFT code relaxed from the learned potential OrbMol's. Some such vapours are largely dimers, and some of these compounds may never have been made.", "series": ["Core levels of the silanes, as free molecules, changing the number of Si"], "definition": "A binding energy is the energy that takes one electron out of that atom's core shell, with the other electrons relaxed and the nuclei held, as in the main line of an X-ray photoelectron spectrum (XPS). It counts from the vacuum level. A shift is this line less the other, so that a positive one is a higher binding energy. Its initial-state part is the change in the depth of the shell's Kohn–Sham level without a hole, and its final-state part is the rest, which is negative where the hole is better screened. Satellites, multiplets and vibrations are left out.", "method": "Plane-wave PAW DFT in VASP 6.6.1, in r²SCAN, HSE06, RPBE and PBEsol, all on that one structure, with a cutoff of 450 eV, real-space projectors, Gaussian smearing of 0.05 eV and a cube 17 Å wide, with the Coulomb kernel cut off. The PAW files are Si_GW and H. Each energy is the difference of two self-consistent total energies, with and without the hole (ΔSCF). The hole is spherical and has no spin, and the rest of the core is frozen. The runs have no spin. The electron leaves the molecule. With a hole the bands' fillings are held, with few or no empty bands, so VASP's warnings of too few bands and of their order are expected. The energy is minimised until a step gains under 3 meV, or for at most 40 steps (twice, if those still gain over 30), in PBEsol from the ground state's orbitals, and then in each other functional from the last one's. That aims at the state which grows out of the ground state, though where the hole pulls an empty level down, electrons can drift into it. Charges are Bader's, from critic2, and count the hole's own. They're only a rough guide to a shift, since a hole makes its atom's basin swell, and the border between two atoms of one element moves easily.", "scale": "The calculation gives only differences, so each functional is made to match one measured line of each element, which no shift depends on: Si 2p3/2 at 107.1 eV in SiH4 gas (our estimate from the 107.3 eV that Ozaki et al., 2016 give for Si 2p, which we take for the doublet's centre).", "known_errors": "Our lab check was on free molecules. r²SCAN missed 90 measured shifts between two gases or two atoms of one by 0.14 eV on average, or 7% of their mean size (HSE06 by 0.16 eV, RPBE by 0.21 eV and PBEsol by 0.17 eV), and by 0.8 at most, and had the right sign in 86 of the 86 of 0.2 eV or more. That met our own marks. On the molecules by which we chose the PAW files, r²SCAN's shifts differed on average from those of all-electron PySCF, whose whole core relaxes, by 0.18 eV for Si (7%; 6 molecules; 0.11 eV in the final-state part alone). A line also depends on its structure: bonds 0.02 Å shorter moved one molecule's Hf 4f by 0.22 eV.", "lines": [{"line": "Si 2p3/2", "atom": "Si1", "which_is": "Si bonded to 4 Si", "atoms_like_it_with_itself": 1, "bond_lengths_ang": {"Si": [2.34, 2.34, 2.34, 2.34]}, "binding_energy_eV": {"r²SCAN": 105.53, "HSE06": 105.59, "RPBE": 105.55, "PBEsol": 105.72}, "shifts": [{"from": "free SiH4's Si bonded to 4 H", "eV": {"r²SCAN": -1.57, "HSE06": -1.51, "RPBE": -1.55, "PBEsol": -1.38}, "initial-state_part_in_r²SCAN_eV": 0.0, "final-state_part_in_r²SCAN_eV": -1.57}], "in_r²SCAN": {"bader_charge_without_and_with_the_hole_e": [0.09, -1.7]}}, {"line": "Si 2p3/2", "atom": "Si2", "which_is": "Si bonded to 3 H and Si", "atoms_like_it_with_itself": 4, "bond_lengths_ang": {"H": [1.49, 1.49, 1.49], "Si": [2.34]}, "binding_energy_eV": {"r²SCAN": 106.28, "HSE06": 106.3, "RPBE": 106.25, "PBEsol": 106.29}, "shifts": [{"from": "free SiH4's Si bonded to 4 H", "eV": {"r²SCAN": -0.82, "HSE06": -0.8, "RPBE": -0.85, "PBEsol": -0.81}, "initial-state_part_in_r²SCAN_eV": 0.16, "final-state_part_in_r²SCAN_eV": -0.98}], "in_r²SCAN": {"bader_charge_without_and_with_the_hole_e": [1.91, 0.9]}}], "agreement_of_the_functionals": {"shifts_whose_sign_they_agree_on": 2, "shifts_whose_sign_they_disagree_on": 0, "their_mean_span": "0.12 eV, or 10% of the shifts' mean size"}, "structure": {"about": "In Å. The atoms with lines are numbered.", "atoms": ["Si1 0.00 0.00 0.00", "Si2 2.19 -0.51 0.62", "Si -1.37 -0.01 1.89", "H -0.90 1.00 2.88", "H -2.77 0.31 1.52", "H -1.34 -1.35 2.54", "Si -0.77 -1.59 -1.53", "H -2.17 -1.28 -1.93", "H 0.08 -1.60 -2.74", "H -0.75 -2.94 -0.92", "H 2.25 -1.85 1.25", "H 3.08 -0.51 -0.57", "H 2.70 0.49 1.59", "Si -0.06 2.12 -0.99", "H -1.45 2.46 -1.39", "H 0.81 2.15 -2.19", "H 0.42 3.15 -0.03"]}, "run_times": ["the ground state of a molecule in VASP, in PBEsol and then RPBE and then r²SCAN and then HSE06 (17 atoms): 168 s on 16 vCPUs (Intel Xeon).", "a core hole of a molecule in VASP, in PBEsol and then RPBE and then r²SCAN and then HSE06, 2 runs (17 atoms): 163 to 176 s each on 16 vCPUs (AMD EPYC)."]}